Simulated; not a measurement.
{"conductor": "Al3Ir (space group P6_3/mmc)", "space_group": "P6_3/mmc (194)", "shape": "a free-standing wire along [0001]", "atoms_in_the_bare_cut's_repeat": "Al20Ir7", "nominal_diameter_nm_at_r²SCAN's_lattice": 0.82, "series": ["The wires of Al3Ir (space group P6_3/mmc) along [0001]", "Conductors' bare wires of about 0.8 nm in diameter"], "about": "The ballistic conductance counts the channels that are open along the current, with the atoms at rest. It's the most that this perfect periodic structure could pass, with ideal contacts, and isn't a resistivity: a real line conducts far less once it's longer than a mean free path, and roughness can scatter its surface's states most.", "method": "Plane-wave PAW DFT in VASP, in r²SCAN, PBEsol, RPBE and PBEsol+SOC, at 450 eV, with the datasets Al and Ir, about 11 Å of vacuum and no dipole correction. The structure is r²SCAN's, and in PBEsol and RPBE it's scaled evenly to that method's own bulk volume, without being relaxed again. PBEsol+SOC adds spin–orbit coupling to PBEsol's converged potential, without further self-consistency. The self-consistent run, which gives the work function, has a Gaussian smearing of 0.06 eV, and k-points that span 60 Å or more. In its fixed potential we took the bands and their slopes at 27 k-points in r²SCAN, on a mesh that is 3 times as fine near the Fermi level. Our own script then continued each level linearly across its cell of that mesh, found the chemical potential at 300 K, and averaged the number of open channels over the electrons' energies. The bulk's values are calculated likewise, along the same direction. The nominal diameter and cross-section are those of a cylinder that holds the conductor's atoms at the bulk's mean volume for an atom. The excess energy is at 0 K, over as much of the bulk crystal as its atoms make, with the rest as Ir metal. That is a lower bound, as the conductor may form a richer compound before it can stand beside that element. 1 fΩ m² is 10⁻¹⁵ Ω m², and one quantum is 77.5 µS.", "structure_found_by": "Of the round cuts of about this diameter through the crystal, we took the one that breaks the fewest bonds for its girth and keeps near the formula, by a count of bonds and not by DFT. It keeps r²SCAN's bulk lattice along its axis, in the shortest repeat. PBEsol relaxed all its atoms, both as cut and from a shaken start with no symmetry. The shaken one ended 1.030 eV lower, and r²SCAN then relaxed that. Longer repeats and other packings weren't searched, so it needn't be the lowest form, and a real wire might reconstruct or break up. r²SCAN's relaxation has 0.1 eV of smearing, and k-points that span 80 Å or more. With those it also tried a start with parallel moments and one with mixed signs. No moment of 0.1 μB stayed that lowers the cell by 3 meV, so the final runs start with no spin. r²SCAN was also searched again with its final run's settings, from parallel and mixed moments, and the lowest settled state is taken if it's over 3 meV lower, in that method alone and with no further relaxation.", "tests": "Our sums gave free electrons' exact conductance within 1% in one, two and three dimensions, but they can miscount at a node or a small gap, usually upwards, unless the mesh there is very fine. Several metals' bulk conductances are within about 1% of those that a second code, our DFT code, gave by another method, and CoSi's and CuAl2's within 3%. A finer mesh moved most tested bulks' by at most about 1%. In six wires, of Cu, Ru, Mo, NiAl, CoSi and NbAs, a cutoff of 600 eV, 5 Å more vacuum or denser k-points in the self-consistent run moved r²SCAN's conductance by at most 1.3%, its excess energy by 0.2% and its work function by 0.09 eV (2%). Two other settings matter more. ", "lab_check": "The conductance hasn't been checked against measurements. The work functions missed our check, on 24 clean faces of ten elements, in films of 1.5 nm or more, against Derry, Kern and Worth's recommended values (as arXiv:1902.07811 quotes them). On average r²SCAN's were 0.28 eV (5.9%) off, PBEsol's 0.20 eV (4.2%) and RPBE's 0.41 eV (8.7%), mostly too low, where our mark was 5%. Their changes between faces were 38 to 43% off, against a mark of 35%, though about 89% had the right sign.", "doubts": ["Some of these results are doubtful; see the notes after them."], "results": {"r²SCAN": {"ballistic_conductance_along": {"[0001]": {"in_quanta_of_2e2_over_h": 2.14, "per_area_of_the_cross_section_per_fOhm_m2": 0.311, "the_bulk's_per_fOhm_m2": 0.333, "over_the_bulk's": 0.935, "quanta_with_the_chemical_potential_shifted_by_eV": {"-0.2": 1.41, "-0.1": 2.44, "+0.1": 2.66, "+0.2": 3.02}, "conductivity_over_the_bulk's_if_all_states_had_one_lifetime": 0.761}}, "density_of_states_at_the_chemical_potential_per_eV_and_atom_of_the_conductor": 0.271, "the_bulk's_density_of_states": 0.224, "work_function_eV": 4.36, "excess_energy_eV_per_atom": 0.76, "excess_energy_per_nominal_surface_J_m2": 1.64}, "PBEsol": {"lengths_scaled_by": 0.9998, "ballistic_conductance_along": {"[0001]": {"in_quanta_of_2e2_over_h": 2.43, "per_area_of_the_cross_section_per_fOhm_m2": 0.353, "the_bulk's_per_fOhm_m2": 0.392, "over_the_bulk's": 0.901, "quanta_with_the_chemical_potential_shifted_by_eV": {"-0.2": 1.45, "-0.1": 2.51, "+0.1": 2.77, "+0.2": 3.04}, "conductivity_over_the_bulk's_if_all_states_had_one_lifetime": 0.69}}, "density_of_states_at_the_chemical_potential_per_eV_and_atom_of_the_conductor": 0.33, "the_bulk's_density_of_states": 0.249, "work_function_eV": 4.36, "excess_energy_eV_per_atom": 0.777, "excess_energy_per_nominal_surface_J_m2": 1.68}, "RPBE": {"lengths_scaled_by": 1.0118, "ballistic_conductance_along": {"[0001]": {"in_quanta_of_2e2_over_h": 2.26, "per_area_of_the_cross_section_per_fOhm_m2": 0.321, "the_bulk's_per_fOhm_m2": 0.377, "over_the_bulk's": 0.853, "quanta_with_the_chemical_potential_shifted_by_eV": {"-0.2": 1.48, "-0.1": 2.51, "+0.1": 2.68, "+0.2": 2.88}, "conductivity_over_the_bulk's_if_all_states_had_one_lifetime": 0.657}}, "density_of_states_at_the_chemical_potential_per_eV_and_atom_of_the_conductor": 0.313, "the_bulk's_density_of_states": 0.251, "work_function_eV": 4.23, "excess_energy_eV_per_atom": 0.623, "excess_energy_per_nominal_surface_J_m2": 1.32}, "PBEsol+SOC": {"lengths_scaled_by": 0.9998, "ballistic_conductance_along": {"[0001]": {"in_quanta_of_2e2_over_h": 1.96, "per_area_of_the_cross_section_per_fOhm_m2": 0.286, "the_bulk's_per_fOhm_m2": 0.379, "over_the_bulk's": 0.754, "quanta_with_the_chemical_potential_shifted_by_eV": {"-0.2": 1.7, "-0.1": 2.27, "+0.1": 2.83, "+0.2": 2.99}, "conductivity_over_the_bulk's_if_all_states_had_one_lifetime": 0.578}}, "density_of_states_at_the_chemical_potential_per_eV_and_atom_of_the_conductor": 0.29, "the_bulk's_density_of_states": 0.254}}, "agreement_on_the_conductance_per_area": {"[0001]": {"range_across_methods_as_percent_of_their_mean": 21, "it_is": "below the bulk's in every method"}}, "inside_the_wire": {"about": "In r²SCAN. The shares of the conductance along [0001] weigh each state by its projections on the atoms' spheres, which favour d orbitals.", "a_bond_joins_atoms_of_the_ideal_cut_within_A": 3.06, "percent_of_the_bulk's_bonds_lost": 31, "mean_change_in_a_bond's_length_percent": 0.8, "widest_distance_across_between_nuclei_A": 7.7, "percent_of_atoms_that_lost_a_bond": 81, "percent_of_the_conductance_on_those": 88}, "structure_in_r²SCAN": {"repeat_A": [[7.7377, 0.0, 0.0]], "currents'_directions": {"[0001]": [1.0, 0.0, 0.0]}, "atoms_A": [["Al", 1.918, 4.76, 7.238], ["Al", 5.632, 4.663, 7.136], ["Al", 0.616, 5.72, 9.695], ["Al", 3.522, 4.11, 9.593], ["Ir", 5.969, 5.077, 9.434], ["Al", 4.64, 2.095, 8.136], ["Al", 7.265, 2.752, 8.199], ["Ir", 2.105, 2.597, 8.148], ["Al", 4.38, 6.786, 8.182], ["Al", 7.038, 6.959, 7.874], ["Ir", 1.842, 7.011, 7.932], ["Al", 0.735, 2.624, 5.884], ["Al", 3.367, 2.687, 5.897], ["Ir", 5.924, 2.699, 5.968], ["Al", 0.63, 6.702, 5.637], ["Al", 3.242, 6.665, 5.761], ["Ir", 5.776, 6.558, 5.777], ["Al", 4.525, 4.613, 4.616], ["Al", 7.139, 4.609, 4.735], ["Ir", 1.967, 4.601, 4.862], ["Al", 1.051, 3.028, 10.414], ["Al", 5.983, 2.612, 10.496], ["Al", 2.609, 7.176, 10.284], ["Al", 4.656, 6.052, 11.307], ["Al", 4.329, 3.664, 12.247], ["Al", 7.152, 4.711, 11.829], ["Ir", 2.181, 4.958, 11.469]]}, "notes_on_the_results": {"doubts": ["An atom moved by 1.5 Å from the ideal cut, so this has partly rebuilt itself, and may no longer have the named faces or the crystal's packing."]}, "run_times": ["r²SCAN relaxation of a bulk crystal, in VASP, 4 runs (1 to 8 atoms): 13 to 162 s each on 16 vCPUs (AMD EPYC, Intel Xeon).", "r²SCAN bands of a bulk crystal, in VASP (8 atoms): 291 s on 32 vCPUs (AMD EPYC).", "PBEsol relaxation of a bulk crystal, in VASP, 4 runs (1 to 8 atoms): 6 to 60 s each on 16 vCPUs (AMD EPYC, Intel Xeon).", "PBEsol bands of a bulk crystal, in VASP (8 atoms): 120 s on 32 vCPUs (Intel Xeon).", "RPBE relaxation of a bulk crystal, in VASP, 4 runs (1 to 8 atoms): 7 to 88 s each on 16 vCPUs (AMD EPYC).", "RPBE bands of a bulk crystal, in VASP (8 atoms): 118 s on 32 vCPUs (AMD EPYC).", "PBEsol bands with spin–orbit coupling of a bulk crystal, in VASP (8 atoms): 582 s on 32 vCPUs (Intel Xeon).", "PBEsol relaxation of a wire, in VASP, which ended unfinished, 2 runs (27 atoms): 581 to 693 s each on 32 vCPUs (AMD EPYC).", "PBEsol relaxation of a wire, in VASP, 2 runs (27 atoms): 173 to 439 s each on 32 vCPUs (AMD EPYC, Intel Xeon).", "r²SCAN relaxation of a wire, in VASP (27 atoms): 1,874 s on 32 vCPUs (AMD EPYC).", "r²SCAN single point of a wire, in VASP, 4 runs (27 atoms): 354 to 931 s each on 32 vCPUs (AMD EPYC, Intel Xeon).", "r²SCAN bands of a wire, in VASP (27 atoms): 1,306 s on 32 vCPUs (AMD EPYC).", "r²SCAN single point of a bulk crystal, in VASP, 2 runs (1 to 8 atoms): 17 to 145 s each on 16 vCPUs (AMD EPYC).", "PBEsol bands of a wire, in VASP (27 atoms): 604 s on 32 vCPUs (AMD EPYC).", "PBEsol single point of a bulk crystal, in VASP, 2 runs (1 to 8 atoms): 15 to 29 s each on 16 vCPUs (AMD EPYC, Intel Xeon).", "RPBE bands of a wire, in VASP (27 atoms): 450 s on 32 vCPUs (AMD EPYC).", "RPBE single point of a bulk crystal, in VASP, 2 runs (1 to 8 atoms): 9 to 32 s each on 16 vCPUs (AMD EPYC).", "PBEsol bands with spin–orbit coupling of a wire, in VASP (27 atoms): 2,877 s on 32 vCPUs (AMD EPYC)."]}